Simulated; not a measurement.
{"formula": "YSc(BO3)2", "space_group": "R-3", "property": "relaxed structure and formation energy", "method": {"name": "r²SCAN", "program": "dft", "known_error": "On oxides and halides in our tests, it missed measured formation enthalpies by 0.07 eV per atom and volumes by 1% on average. Its competing phases and elements may have used any of our builds. Put on one zero, their energies agreed within 0.13 meV per atom in nine of ten, but about one magnetic run in fifty ended in another state."}, "notes": ["A learned potential took the relaxation's first steps, and DFT finished it. No distortion of lower symmetry was looked for, except any that an order of spins or orbitals brings, so the crystal may be unstable against one.", "The hull is built from a list of measured and predicted phases of these elements, in the same method. Most of those were relaxed by a learned potential and then loosely by DFT, which in a few left the potential's cell as it was.", "In our tests the cohesive energies of 22 transition metals missed by 0.4 eV per atom on average, and a compound carries its elements' errors in proportion.", "Our list of phases has no other structure of this formula, so none was compared.", "The relaxed crystal is itself among the listed phases, one from the Materials Project.", "The gap in r²SCAN is typically 20 to 30% too narrow, by our tests."], "structure": {"cell": {"a": 4.869, "c": 15.94}, "sites": [["Y", "3a", 0, 0, 0], ["Sc", "3b", 0, 0, 0.5], ["B", "6c", 0, 0, 0.245], ["O", "18f", 0.0194, 0.292, 0.2463]], "relaxed_in": "r²SCAN", "before_relaxation": {"source": "a calculated one from the Materials Project", "space_group": "R-3", "cell": {"a": 4.911, "c": 16.119}, "sites": [["Y", "3a", 0, 0, 0], ["Sc", "3b", 0, 0, 0.5], ["B", "6c", 0, 0, 0.245], ["O", "18f", 0.0201, 0.2922, 0.2463]]}}, "values": {"formation_energy_eV_per_atom": -3.313, "energy_above_hull_meV_per_atom": 11, "cohesive_energy_eV_per_atom": 7.07, "band_gap_eV": 5.16, "gap_is_direct": true, "least_direct_gap_eV": 5.16, "density_g_per_cm3": 3.83, "volume_Å3_per_atom": 10.91, "magnetic_order": "none", "dimensions_of_bonding": 3, "is_polar": false, "nearest_neighbours_Å": {"B–O": 1.38, "Sc–O": 2.12, "Y–O": 2.29}, "neighbours": {"Y": "6 O at 2.29 Å [YO₆ octahedron]", "Sc": "6 O at 2.12 Å [ScO₆ octahedron]", "B": "3 O at 1.38 Å", "O": "1 B at 1.38 Å, 1 Sc at 2.12 Å and 1 Y at 2.29 Å"}, "shortest_distances_of_other_pairs_Å": {"Y–Sc": 3.87}, "lowest_mixture_of_other_formulas": [{"formula": "ScBO3", "space_group": "R-3c", "share_of_atoms": 0.5, "formation_energy_eV_per_atom": -3.273, "structure_is_from": "the Materials Project"}, {"formula": "YBO3", "space_group": "Cmcm", "share_of_atoms": 0.5, "formation_energy_eV_per_atom": -3.377, "structure_is_from": "the Materials Project"}], "energy_above_that_mixture_meV_per_atom": 11}, "notes_on_the_results": {"notes": ["Through its 6 O, Y shares corners with 6 Sc and 6 B. Through its 6 O, Sc shares corners with 6 Y and 6 B. Through its 3 O, B shares corners with 3 Y and 3 Sc.", "The formation energy is relative to hcp Y (ferromagnetic in r²SCAN, unlike the real metal; the moments lower that metal by about 40 meV per Y atom), hcp Sc (ferromagnetic in r²SCAN, unlike the real metal; the moments lower that metal by about 40 meV per Sc atom), α-rhombohedral B and O₂ molecules.", "No moments survive from a start with parallel spins.", "The band gap is direct, at the zone-boundary point k = (0, 0.5, 1). Here k is in the reciprocal axes of the conventional cell."]}, "run_times": {"relaxation_and_ground_state": ["The learned potential PET-MAD, first guess at the structure, which DFT may not use (10 atoms): 12 s on 4 vCPUs (AMD EPYC).", "r²SCAN single point, 2 runs (10 atoms): 4 s (98 k-points, spin-polarised) and 5 s (432 k-points) on 4 vCPUs.", "r²SCAN relaxation (10 atoms, 98 k-points, 7 steps): 14 s on 4 vCPUs (Intel Xeon Platinum 8259CL).", "r²SCAN single point with band energies (10 atoms, 98 k-points, bands at 138 k-points): 4 s on 16 vCPUs (AMD EPYC).", "r²SCAN single point with band energies, 2 runs (10 atoms, 98 k-points): 3 s (bands at 19 k-points) and 6 s (bands at 30 k-points) on 4 vCPUs.", "Together these used 4.0 vCPU-minutes."]}}